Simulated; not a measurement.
{"material": "amorphous SiO₂/largely crystalline HfO₂ with an oxide layer of 75% Ti and 25% Hg", "family": "dipole layers between amorphous silica and largely crystalline hafnia", "design": {"dopant": "Ti", "codopant": "Hg", "share": 25}, "added_cations_1e14_per_cm2": {"Hg": 1.81, "Ti": 5.44}, "method": "Learned potentials made this structure. NEP89 quenched the two films, and PET-MAD relaxed them, and then, with every mass set to 25 u, melted the middle of the stack at 5000 K, held it at 3200 K for 4.5 ps, cooled it to 1400 K in 9 ps and then to 100 K, and relaxed it. r²SCAN at 500 eV (PAW, Γ point, dipole correction) then relaxed it for up to 12 steps, towards 0.12 eV/Å. Atoms tagged 0 stayed where the potentials put them, and those tagged 2 moved as one body. The undoped stacks' and crystalline oxides' values were calculated beforehand in the DFT code, with the same PAW files. A threshold shift is the vacuum step of a blank, which is the same stack with a layer of HfO₂, less this stack's.", "check_against_measurements": "This method missed its check: for six elements, differences between mean shifts were 0.32 V off, where 0.25 was allowed and predicting no change gives 0.44. That supports a large change's direction, and not its size. The other quantities are unchecked. No measured shift was compared for Hg. Measured with Ti alone, in other stacks: about +0.25 V for 1 nm of its oxide (Maeng et al., Applied Physics Letters 96, 082905, 2010).", "limits": "There is no silicon channel, gate metal or fixed charge, and the layer was put at the interface by hand. The potentials have no explicit long-range electrostatics. PET-MAD's energies favour large dipoles more than r²SCAN's do, so it probably exaggerates differences between layers. The slab's free faces can set its gap. The melt's height is fixed by an assumed volume for each oxide, which the added thickness mostly repeats.", "note": "This is one small glass. Its step scatters from glass to glass by 0.6 to 1.2 V, depending on the layer, so only the mean of many is a prediction. A state's shares are as the DFT code divides it among the atoms, and another division would give other shares.", "zero_of_the_shifts": "The blank only adds HfO₂ to HfO₂, which should shift nothing, yet its vacuum step lies 0.26 ± 0.05 V from that of the stack with no layer, for an unknown cause. So the zero of these shifts is unsure by about that much, and those from the blank were mostly more negative than the measured ones.", "threshold_shift_of_all_cells_V": {"mean": -0.39, "standard_error": 0.068, "cells": 112, "mean_from_the_stack_with_no_layer": -0.12}, "r2SCAN": {"vacuum_step_hafnia_less_silica_eV": -1.418, "slab_gap_eV": 2.946, "highest_filled_state_shares": {"Si": 0.0, "O": 0.95, "Hf": 0.04, "Ti": 0.0, "Hg": 0.0}, "lowest_empty_state_shares": {"Si": 0.02, "O": 0.37, "Hf": 0.01, "Ti": 0.38, "Hg": 0.23}, "threshold_shift_V": -0.091, "largest_force_left_eV_per_angstrom": 0.22, "dopants": {"Hg": {"effective_coordination_number": 2.21, "oxygen_bond_angstrom": 2.052, "share_of_its_oxygens_on_Si": 0.5, "share_of_its_oxygens_on_Hf": 0.0}, "Ti": {"effective_coordination_number": 4.15, "oxygen_bond_angstrom": 1.86, "share_of_its_oxygens_on_Si": 0.4, "share_of_its_oxygens_on_Hf": 0.35}}, "Si_O_Si_bridges": 42, "oxygens_on_one_Si": 12, "O_O_bonds": 0}, "structure_from_the_learned_potentials": {"cell_angstrom": [10.5, 10.5, 29.0], "elements": "Si O O O O O O Si O Si O O Si O Si Si O O O O O O O Si O Si Si Si O Si O O Si O Si O O O Si Si O O O O O O Si Si O O O O O O Si Si O O O O O Si Si O O O O Si O Si O Si O Hf Hf O Hf Hf Hf O O Hf Hf O O Hf Hf O Hf O O O O O O O Hf O Hf Hf O O O Hf O O O O O O Hf O O Hf O O O Hf O O O Hf O O O Hf O Hf O O O O O O O Hf Hf O Hf Hf O O O O Ti Hg Ti O Ti O O O O O Ti O Ti O Hg Ti O O O O O O", "tags": "0001010101010001011001101010100111000001011010011110001100101100101111101222212122212212112121222111122122112211111112222221122111212121122121111111111111111111111111", "positions_angstrom": [[4.192, 7.309, 6.313], [10.113, 2.678, 6.989], [5.676, 0.878, 5.191], [4.641, 7.697, 14.92], [7.445, 2.252, 6.696], [4.313, 9.408, 12.744], [2.158, 2.069, 6.468], [5.346, 9.534, 11.484], [2.629, 6.923, 6.086], [10.147, 8.69, 11.039], [1.363, 6.406, 8.414], [0.986, 7.811, 10.76], [7.486, 5.762, 8.647], [6.693, 7.176, 8.534], [5.198, 10.013, 6.01], [8.867, 0.232, 9.728], [8.448, 8.192, 6.446], [7.721, 5.37, 10.184], [4.318, 2.718, 15.156], [10.499, 6.681, 6.046], [5.989, 3.708, 5.323], [2.349, 5.536, 10.73], [8.927, 7.65, 10.712], [3.377, 1.341, 7.263], [8.975, 4.549, 14.963], [1.363, 6.176, 6.786], [7.572, 0.628, 15.332], [5.959, 2.256, 6.073], [5.257, 0.521, 10.869], [1.162, 3.162, 7.149], [6.44, 9.789, 7.031], [10.294, 5.5, 10.567], [1.117, 6.305, 10.048], [10.301, 10.039, 10.121], [8.837, 1.728, 7.294], [5.156, 6.067, 5.954], [8.263, 9.516, 8.85], [6.666, 4.734, 7.693], [5.213, 7.354, 9.151], [8.077, 10.013, 12.462], [4.788, 8.552, 5.407], [3.993, 2.795, 10.213], [4.729, 6.128, 10.059], [4.737, 2.256, 7.173], [6.582, 2.857, 10.545], [1.644, 3.34, 8.705], [6.424, 5.077, 6.099], [5.241, 2.145, 11.054], [3.168, 0.284, 15.369], [1.659, 2.142, 11.12], [8.175, 0.502, 11.152], [8.926, 6.031, 7.964], [8.643, 1.626, 8.901], [3.774, 10.405, 6.679], [3.786, 5.908, 11.386], [8.864, 6.078, 11.117], [4.245, 7.67, 7.911], [7.83, 5.786, 5.599], [5.114, 8.602, 10.183], [1.404, 4.589, 6.463], [7.575, 6.793, 14.956], [7.87, 5.418, 14.168], [8.938, 6.659, 6.453], [8.978, 0.225, 6.681], [9.561, 9.259, 12.498], [2.813, 1.052, 8.76], [7.71, 0.448, 13.695], [2.49, 2.34, 9.763], [10.005, 3.213, 12.576], [3.721, 8.162, 13.675], [6.803, 9.09, 12.102], [8.029, 9.513, 7.239], [2.977, 2.593, 17.172], [9.58, 1.47, 23.382], [4.332, 9.303, 22.281], [0.833, 7.864, 23.806], [6.08, 1.468, 23.383], [0.786, 6.195, 17.395], [9.58, 6.719, 23.381], [4.59, 6.828, 19.093], [2.582, 8.187, 21.989], [7.829, 9.306, 22.284], [2.581, 6.716, 23.378], [2.564, 7.514, 17.053], [0.827, 5.423, 23.748], [0.831, 4.052, 22.28], [9.226, 7.223, 19.812], [7.826, 5.426, 23.755], [2.609, 3.014, 19.086], [1.286, 1.358, 19.11], [7.832, 2.618, 23.808], [8.516, 1.892, 15.642], [6.081, 2.938, 21.993], [5.774, 5.253, 17.362], [7.832, 7.867, 23.809], [4.33, 7.864, 23.807], [7.829, 4.056, 22.283], [8.477, 5.796, 12.648], [10.211, 10.476, 18.788], [6.024, 4.887, 19.239], [8.721, 1.406, 19.347], [2.581, 2.936, 21.988], [4.328, 2.615, 23.807], [6.671, 1.426, 19.738], [7.826, 0.177, 23.757], [9.569, 0.217, 21.798], [2.563, 3.75, 13.599], [2.441, 5.021, 18.331], [0.833, 2.614, 23.806], [2.576, 0.212, 21.796], [2.827, 6.193, 19.826], [6.24, 10.384, 18.748], [3.636, 5.198, 15.614], [4.578, 6.692, 16.684], [0.792, 9.974, 17.106], [0.901, 3.826, 20.168], [9.637, 5.501, 18.613], [0.831, 9.302, 22.28], [9.579, 8.191, 21.993], [6.076, 0.216, 21.797], [0.827, 0.174, 23.75], [4.33, 4.053, 22.28], [2.577, 5.462, 21.796], [7.798, 3.976, 20.181], [6.033, 2.895, 18.709], [6.081, 6.716, 23.382], [6.075, 5.465, 21.795], [6.103, 8.438, 19.307], [4.305, 9.182, 20.222], [9.303, 8.549, 18.333], [4.331, 0.173, 23.752], [6.302, 7.952, 17.342], [6.082, 8.189, 21.994], [4.135, 4.358, 20.14], [9.568, 5.466, 21.796], [8.23, 7.932, 16.449], [9.588, 3.519, 19.326], [9.58, 2.94, 21.993], [2.581, 1.467, 23.38], [2.825, 10.464, 19.601], [4.33, 5.422, 23.751], [10.063, 7.164, 16.261], [7.326, 6.602, 19.532], [7.863, 8.933, 20.296], [1.161, 2.72, 12.891], [1.674, 0.1, 13.424], [4.856, 3.774, 13.658], [3.877, 1.61, 19.781], [4.291, 1.287, 16.285], [3.449, 10.125, 17.695], [8.258, 9.771, 15.899], [2.303, 8.636, 14.384], [1.0, 6.947, 19.502], [3.515, 7.08, 12.468], [2.315, 9.352, 16.412], [0.82, 2.396, 14.812], [9.868, 3.142, 15.707], [9.997, 2.982, 17.528], [8.228, 3.021, 11.668], [2.547, 3.783, 15.538], [4.542, 4.783, 12.195], [0.983, 4.618, 16.145], [5.121, 2.295, 12.678], [6.041, 0.777, 15.858], [6.531, 4.492, 13.988], [0.866, 9.546, 20.116]]}, "structure_after_r2SCAN": {"cell_angstrom": [10.5, 10.5, 29.0], "elements": "Si O O O O O O Si O Si O O Si O Si Si O O O O O O O Si O Si Si Si O Si O O Si O Si O O O Si Si O O O O O O Si Si O O O O O O Si Si O O O O O Si Si O O O O Si O Si O Si O Hf Hf O Hf Hf Hf O O Hf Hf O O Hf Hf O Hf O O O O O O O Hf O Hf Hf O O O Hf O O O O O O Hf O O Hf O O O Hf O O O Hf O O O Hf O Hf O O O O O O O Hf Hf O Hf Hf O O O O Ti Hg Ti O Ti O O O O O Ti O Ti O Hg Ti O O O O O O", "tags": "0001010101010001011001101010100111000001011010011110001100101100101111101222212122212212112121222111122122112211111112222221122111212121122121111111111111111111111111", "positions_angstrom": [[4.192, 7.309, 6.313], [10.113, 2.678, 6.989], [5.676, 0.878, 5.191], [4.458, 7.966, 14.855], [7.445, 2.252, 6.696], [4.29, 9.519, 12.571], [2.158, 2.069, 6.468], [5.376, 9.597, 11.364], [2.629, 6.923, 6.086], [10.228, 8.678, 10.924], [1.363, 6.406, 8.414], [1.072, 7.803, 10.729], [7.486, 5.762, 8.647], [6.693, 7.176, 8.534], [5.198, 10.013, 6.01], [8.904, 0.229, 9.688], [8.448, 8.192, 6.446], [7.747, 5.404, 10.194], [4.564, 2.666, 15.004], [10.499, 6.681, 6.046], [5.989, 3.708, 5.323], [2.38, 5.499, 10.735], [9.005, 7.668, 10.57], [3.377, 1.341, 7.263], [9.114, 4.563, 14.918], [1.363, 6.176, 6.786], [7.696, 0.547, 15.255], [5.959, 2.256, 6.073], [5.351, 0.562, 10.708], [1.162, 3.162, 7.149], [6.44, 9.789, 7.031], [10.345, 5.492, 10.46], [1.18, 6.295, 10.022], [10.36, 10.047, 10.038], [8.837, 1.728, 7.294], [5.156, 6.067, 5.954], [8.263, 9.516, 8.85], [6.666, 4.734, 7.693], [5.213, 7.354, 9.151], [8.134, 9.955, 12.362], [4.788, 8.552, 5.407], [3.946, 2.805, 10.257], [4.776, 6.106, 10.063], [4.737, 2.256, 7.173], [6.588, 2.913, 10.337], [1.644, 3.34, 8.705], [6.424, 5.077, 6.099], [5.301, 2.175, 10.944], [3.342, 0.131, 14.996], [1.594, 1.998, 11.05], [8.263, 0.518, 11.133], [8.926, 6.031, 7.964], [8.643, 1.626, 8.901], [3.774, 10.405, 6.679], [3.826, 5.878, 11.37], [8.958, 6.111, 11.023], [4.245, 7.67, 7.911], [7.83, 5.786, 5.599], [5.091, 8.621, 10.128], [1.404, 4.589, 6.463], [7.671, 6.813, 14.777], [8.087, 5.452, 14.03], [8.938, 6.659, 6.453], [8.978, 0.225, 6.681], [9.636, 9.214, 12.4], [2.813, 1.052, 8.76], [7.898, 0.314, 13.659], [2.486, 2.325, 9.734], [10.008, 3.468, 12.39], [3.683, 8.299, 13.467], [6.817, 9.102, 12.007], [8.029, 9.513, 7.239], [3.086, 2.351, 16.836], [9.858, 1.232, 22.94], [4.61, 9.065, 21.839], [1.112, 7.626, 23.364], [6.359, 1.23, 22.941], [0.932, 5.974, 16.986], [9.858, 6.481, 22.939], [4.835, 6.625, 18.625], [2.86, 7.948, 21.547], [8.108, 9.068, 21.842], [2.86, 6.478, 22.936], [2.776, 7.283, 16.832], [1.106, 5.185, 23.306], [1.109, 3.814, 21.838], [9.492, 6.906, 19.48], [8.104, 5.188, 23.312], [2.852, 2.789, 18.761], [1.509, 1.132, 18.764], [8.11, 2.38, 23.366], [8.388, 1.982, 15.481], [6.36, 2.7, 21.551], [6.079, 5.093, 16.938], [8.111, 7.629, 23.367], [4.609, 7.626, 23.365], [8.108, 3.818, 21.84], [8.729, 5.908, 12.587], [10.472, 10.222, 18.432], [6.304, 4.651, 18.801], [8.997, 1.19, 18.938], [2.86, 2.698, 21.545], [4.607, 2.377, 23.365], [6.933, 1.268, 19.358], [8.104, -0.062, 23.315], [9.847, -0.021, 21.355], [2.436, 3.468, 13.634], [2.716, 4.773, 17.809], [1.112, 2.376, 23.364], [2.855, -0.026, 21.354], [3.064, 5.944, 19.352], [6.528, 10.185, 18.438], [4.033, 5.168, 15.158], [4.916, 6.608, 16.418], [1.115, 9.733, 16.759], [1.171, 3.636, 19.731], [9.87, 5.211, 18.175], [1.11, 9.064, 21.838], [9.858, 7.952, 21.551], [6.355, -0.023, 21.355], [1.106, -0.065, 23.308], [4.609, 3.815, 21.838], [2.856, 5.224, 21.353], [8.065, 3.701, 19.739], [6.269, 2.678, 18.256], [6.36, 6.478, 22.94], [6.353, 5.227, 21.353], [6.377, 8.253, 18.986], [4.546, 8.945, 19.792], [9.663, 8.238, 17.994], [4.61, -0.065, 23.31], [6.579, 7.829, 17.014], [6.36, 7.951, 21.551], [4.379, 4.148, 19.683], [9.847, 5.228, 21.354], [8.552, 7.9, 16.209], [9.856, 3.228, 18.925], [9.859, 2.702, 21.551], [2.86, 1.229, 22.938], [3.08, 10.248, 19.223], [4.609, 5.184, 23.309], [10.305, 7.029, 15.812], [7.584, 6.352, 19.125], [8.183, 8.684, 19.863], [1.086, 2.758, 12.658], [1.049, -0.155, 14.028], [5.156, 3.768, 13.602], [4.137, 1.39, 19.386], [4.414, 1.065, 15.996], [3.78, 9.967, 17.314], [8.59, 9.85, 15.918], [2.151, 8.597, 14.088], [1.212, 6.632, 19.123], [3.601, 7.119, 12.374], [2.673, 9.061, 16.127], [0.37, 1.746, 14.14], [9.886, 2.99, 15.39], [10.292, 2.681, 17.106], [8.229, 3.105, 11.478], [2.912, 3.787, 15.457], [4.476, 4.739, 12.244], [1.16, 4.381, 15.747], [5.345, 2.302, 12.565], [6.15, 0.521, 15.67], [6.818, 4.483, 13.727], [1.173, 9.279, 19.694]]}, "run_times": ["melt and quench of 2 cells with the learned potential PET-MAD, 64 runs (166 atoms): 3,304 to 5,383 s each on 4 vCPUs (AMD EPYC, Intel Xeon).", "r²SCAN relaxation, 123 runs (166 atoms): 114 to 1,283 s each on 16 vCPUs (AMD EPYC, Intel Xeon).", "HSE06 single point, 4 runs (166 atoms): 434 to 530 s each on 16 vCPUs (AMD EPYC)."]}